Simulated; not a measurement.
{"formula": "Na3Ca2PaS6", "space_group": "C2/m", "property": "electric field gradients and quadrupole couplings", "method": {"name": "r²SCAN", "program": "dft", "known_error": "In our tests on 74 crystals, 83 quadrupole couplings of various elements lay typically 10% from the measured ones, and within 25% four times in five, though small ones can be far off."}, "notes": ["The gradients are for atoms at rest. Vzz is the tensor's principal value of largest size. A coupling is the size of eQVzz/h, for the isotope's tabulated quadrupole moment Q (Stone, IAEA, INDC(NDS)-0833, 2021). A site's number counts its element's sites in the structure's order. The gradients are calculated with harder PAW data than usual, which can change the gradients at elements other than Pa by about a tenth.", "Spin–orbit coupling is left out, which can move the gradients at and beside Pa. In our tests it moved some heavy elements' by next to nothing, and Bi's in Bi₂Se₃ by over half.", "The remaining notes are on the crystal's structure and ground state.", "Few compounds of Pa have been made, so a missing competing phase is likelier than usual.", "The gap in r²SCAN is typically 20 to 30% too narrow, by our tests.", "With spin–orbit coupling a gap in r²SCAN is usually too narrow, so it needn't be nearer the real one than the gap without."], "caution": "Some of these results are doubtful; see the notes after them.", "values": {"sites": {"Na1": {"Vzz_1e21_V_per_m2": 0.62, "asymmetry": 0.65, "isotope": "23Na", "quadrupole_coupling_size_MHz": 1.56, "highest_NQR_line_MHz": 0.834}, "Na2": {"Vzz_1e21_V_per_m2": -0.34, "asymmetry": 0.1, "isotope": "23Na", "quadrupole_coupling_size_MHz": 0.854, "highest_NQR_line_MHz": 0.428}, "Ca": {"Vzz_1e21_V_per_m2": 0.84, "asymmetry": 0.12, "isotope": "43Ca", "quadrupole_coupling_size_MHz": 0.826, "highest_NQR_line_MHz": 0.177}, "Pa": {"Vzz_1e21_V_per_m2": 5.64, "asymmetry": 0.51, "Vzz_axis": "at 62° to its shortest bond (to S)"}, "S1": {"Vzz_1e21_V_per_m2": 0.45, "asymmetry": 0.08, "isotope": "33S", "quadrupole_coupling_size_MHz": 0.749, "highest_NQR_line_MHz": 0.375}, "S2": {"Vzz_1e21_V_per_m2": -0.26, "asymmetry": 0.92, "isotope": "33S", "quadrupole_coupling_size_MHz": 0.43, "highest_NQR_line_MHz": 0.244}}}, "structure": {"cell": {"a": 6.976, "b": 12.081, "c": 6.987, "beta": 109.54}, "sites": [["Na", "2a", 0, 0, 0], ["Na", "4g", 0, 0.3309, 0], ["Ca", "4h", 0, 0.1666, 0.5], ["Pa", "2d", 0, 0.5, 0.5], ["S", "4i", 0.2618, 0, 0.7271], ["S", "8j", 0.2343, 0.3424, 0.7304]], "relaxed_in": "r²SCAN", "starting_structure": "a calculated one from the Alexandria database"}, "ground_state": {"method": "r²SCAN", "program": "dft", "energy_above_hull_meV_per_atom": 0, "magnetic_order": "none"}, "notes_on_the_results": {"notes": ["Where the asymmetry is near 1, Vzz's sign and axis say little."]}, "run_times": {"this_property": ["r²SCAN single point with electric field gradients (12 atoms, 135 k-points, 800 eV cutoff): 78 s on 4 vCPUs (Intel Xeon)."]}}